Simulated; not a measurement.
{"formula": "TiO2", "space_group": "I4_1/amd", "property": "a dopant's or impurity's charge states, levels and formation energy", "of": {"defect": "Ba on Ti's site"}, "series": ["Guests on Ti's site in TiO2 (I4_1/amd)", "Ba on Ti's site in different crystals"], "results": {"r²SCAN": {"method": {"name": "r²SCAN supercell at one k-point, searched from several starting structures in PBEsol, corrected for its size, and set against HSE06's band edges, with the energies of the states that are stable or nearly so from a larger supercell of 144 atoms", "program": "VASP 6.6.1 for the supercells and the alignment of the band edges, and our DFT code for the host's permittivities, gap in HSE06 and competing phases, with our own scripts for the search, the relaxations and the size correction", "known_error": "As it's run here, against 16 measured levels of s and p elements on a site (12 in Si or Ge), this method was 0.09 eV off on average, or 7% of the gap (34% at worst), where guessing mid-gap is 31% off. That passed our mark. It gave no value for 2 more. The tests of the method as it's run here weren't blind: the calculation, and our rules for which values count, were refined after results on those cases had been seen, though nothing was fitted to them. Formation energies were checked only for 8 interstitial 3d metals in Si, and were 0.43 eV (16%) from measured ones on average, and mostly too low.", "formation_energies": "They are VASP's, all lowered by 0.13 eV, which is our DFT code's difference from it on single points at a charge of 0, each with its own elements. That is because VASP's PAW files here are lighter."}, "values": {"host_band_gap_in_HSE06_eV": 3.63, "stable_charges": [0, -2], "further_charges_may_be_stable": true, "transition_levels": [{"charges": "0/-2", "above_valence_band_eV": 1.93, "below_conduction_band_eV": 1.71}], "formation_energy_with_fermi_level_at_valence_band_top_eV": {"0": 6.45, "-1": 8.76, "-2": 10.31}, "formation_energy_with_fermi_level_in_mid_gap_eV": 6.45, "growth_for_these_energies": {"favours_the_defect": "most", "chemical_potentials_from_elements_at_0_K_eV": {"Ba": -6.29, "Ti": -7.8}, "in_equilibrium_with": ["O₂ gas at 1000 K and 1 bar", "solid Ba₂Ti₉O₂₀ from the Materials Project"]}, "capture_of_a_carrier": {"charge_before": -1, "captures": "electron", "zero_phonon_line_eV": 2.09, "relaxation_energy_eV": 1.47, "mean_phonon_energy_meV": 66, "huang_rhys_factor": null, "classical_barrier_to_nonradiative_capture_eV": 0.06, "emission_peak_if_radiative_eV": null, "emission_width_at_300_K_eV": null}}, "bader_charges": {"method": "Bader's partition of r²SCAN's density in our DFT code, on VASP's structures and spins, in units of e. They are usually much smaller than formal charges.", "by_the_cell's_charge": {"0": {"guest": 1.58, "atom_that_it_replaces": 2.37, "nearest_neighbours": [{"element": "O", "count": 6, "mean_charge": -1.07, "in_the_perfect_crystal": -1.19}]}, "−2": {"guest": 1.54, "atom_that_it_replaces": 2.37, "nearest_neighbours": [{"element": "O", "count": 6, "mean_charge": -1.15, "in_the_perfect_crystal": -1.19}]}}}, "second_code": {"method": "Our DFT code repeated the stable states in r²SCAN as single points on VASP's structures and spins, with its own PAW files and its own energies of the elements. It then searched each for a lower electronic state, with the spin free and the atoms held. The structures, the band edges, any change in a larger supercell and any hydrogen-like estimate are taken from the first calculation, so those aren't checked.", "levels_above_valence_band": {"(0/−2)": {"VASP_eV": 1.93, "dft_eV": 1.95, "difference_as_percent_of_the_gap": 0.7}}, "formation_energy_from_the_elements_in_mid_gap": {"VASP_eV": 8.09, "dft_eV": 7.96, "difference_as_percent": -1.6}, "search_by_charge": {"0": "It found no state more than 0.05 eV lower.", "−2": "It found no state more than 0.05 eV lower."}}}, "HSE06": {"method": {"name": "HSE06 supercell at one k-point, with the atoms relaxed from where r²SCAN left them after a search in PBEsol, and also from where the other hybrid did, and corrected for its size, with r²SCAN's changes of energy in a larger supercell of 144 atoms", "program": "Our DFT code, after the semilocal runs in VASP 6.6.1, with our own scripts for the search, the relaxations and the size correction", "known_error": "As it's run here, against 18 measured levels of s and p elements on a site (13 in Si or Ge), this method was 0.08 eV off on average, or 9% of the gap (36% at worst), and mostly too high, where guessing mid-gap is 32% off. That passed our mark. The tests of the method as it's run here weren't blind: the calculation, and our rules for which values count, were refined after results on those cases had been seen, though nothing was fitted to them."}, "values": {"host_band_gap_eV": 3.67, "stable_charges": [0, -2], "further_charges_may_be_stable": true, "transition_levels": [{"charges": "0/-2", "above_valence_band_eV": 2.13, "below_conduction_band_eV": 1.55}]}}, "DD-RSH-CAM": {"method": {"name": "DD-RSH-CAM supercell at one k-point, with the atoms relaxed from where r²SCAN left them after a search in PBEsol, and also from where the other hybrid did, and corrected for its size, with r²SCAN's changes of energy in a larger supercell of 144 atoms", "program": "Our DFT code, after the semilocal runs in VASP 6.6.1, with our own scripts for the search, the relaxations and the size correction", "known_error": "As it's run here, against 16 measured levels of s and p elements on a site (13 in Si or Ge), this method was 0.10 eV off on average, or 10% of the gap (42% at worst), and mostly too high, where guessing mid-gap is 31% off. That passed our mark. It gave no value for 2 more. The tests of the method as it's run here weren't blind: the calculation, and our rules for which values count, were refined after results on those cases had been seen, though nothing was fitted to them."}, "values": {"host_band_gap_eV": 4.66, "stable_charges": [0, -2], "further_charges_may_be_stable": true, "transition_levels": [{"charges": "0/-2", "above_valence_band_eV": 2.69, "below_conduction_band_eV": 1.97}]}}}, "formation_energy_from_the_elements_in_mid_gap": {"about": "The guest comes from its element at 0 K, and any atom that it replaces returns to its own, so no compound limits their chemical potentials. The Fermi level is in the middle of HSE06's gap, and each method has its own lowest charge there. The elements have r²SCAN's structures and magnetic orders in each method, but for weak moments and moves worth under 0.05 eV, and any change that r²SCAN found in a larger supercell is added in each. Unless it's noted otherwise, the r²SCAN and rev-vdW-DF2 values are VASP's, shifted by our DFT code's difference from it on single points in r²SCAN. The HSE06 value comes from the same code and supercells as its levels, with no dispersion forces. The rev-vdW-DF2 value comes from single points in VASP on r²SCAN's structures and spins, at each charge within 0.5 eV of the lowest in r²SCAN. HSE06's and rev-vdW-DF2's formation energies haven't been checked against measurements. HSE06's value rests on elemental Ti, and a hybrid is poorly suited to a metal with partly filled d bands.", "r²SCAN": {"program": "VASP, shifted towards our DFT code", "charge": 0, "energy_eV": 7.96}, "HSE06": {"program": "our DFT code", "charge": 0, "energy_eV": 8.02, "by_charge_with_fermi_level_at_valence_band_top_eV": {"0": 8.02, "−2": 12.28}}, "rev-vdW-DF2": {"program": "VASP, shifted towards our DFT code", "charge": 0, "energy_eV": 7.26}, "agreement": {"on_the_sign": "they agree", "spread_eV": 0.76, "spread_as_percent_of_the_mean_size": 10}}, "explaining_quantities": {"about": "These are for the first supercell, and the charges that came out stable, except those whose energy is only an estimate. Each functional relaxes from the last one's structure, and stops once it's predicted to gain under 8 meV more (16 in r²SCAN, after its first step), so distances may be a few hundredths of an Å off its own minimum, or still the last one's. One k-point can split bonds that should be equal, by as much as 6% for a soft centre in a narrow gap, and so a splitting of that size doesn't show a real distortion. A guest's move off its site may be false too. Orbitals are Kohn–Sham ones at the supercell's one k-point, which misses the band edges, and count from that functional's own valence-band top with no correction for the cell's charge, so they aren't transition levels. The nearest atoms needn't all be bonded.", "host_band_edges_on_r²SCAN's_structure_with_the_mean_potentials_aligned": {"r²SCAN": {"valence_band_top_eV": 0.0, "conduction_band_bottom_eV": 2.51}, "HSE06": {"valence_band_top_eV": -0.63, "conduction_band_bottom_eV": 3.0}}, "host_static_permittivity_in_r²SCAN_principal_values": [27.2, 58.1, 58.1], "r²SCAN": {"moments_and_shares": "within VASP's atomic spheres", "nearest_atoms_of_the_replaced_atom_Å": {"O": [1.93, 1.93, 1.93, 1.93, 1.99, 1.99]}, "by_charge": {"0": {"nearest_atoms_Å": {"O": [2.38, 2.48, 2.55, 2.57, 2.58, 2.88]}, "guest_off_its_site_Å": 1.04, "largest_move_of_a_host_atom_Å": 1.55, "the_cell's_moment_μB": 0, "highest_filled_orbital": {"eV": 0.3, "percent_on_the_guest": 1}, "lowest_empty_orbital": {"eV": 3.02, "percent_on_the_guest": 0}}, "-2": {"nearest_atoms_Å": {"O": [2.32, 2.52, 2.54, 2.54, 2.54]}, "guest_off_its_site_Å": 0.7, "largest_move_of_a_host_atom_Å": 0.94, "the_cell's_moment_μB": 0, "highest_filled_orbital": {"eV": 0.31, "percent_on_the_guest": 8}, "lowest_empty_orbital": {"eV": 3.0, "percent_on_the_guest": 0}}}}, "HSE06": {"moments_and_shares": "Hirshfeld's and Voronoi's, in our DFT code", "nearest_atoms_of_the_replaced_atom_Å": {"O": [1.94, 1.94, 1.93, 1.93, 1.98, 1.98]}, "by_charge": {"0": {"nearest_atoms_Å": {"O": [2.45, 2.52, 2.54, 2.59, 2.86]}, "guest_off_its_site_Å": 0.98, "largest_move_of_a_host_atom_Å": 1.53, "the_cell's_moment_μB": 0, "highest_filled_orbital": {"eV": 0.33, "percent_on_the_guest": 1}, "lowest_empty_orbital": {"eV": 4.23, "percent_on_the_guest": 0}}, "-2": {"nearest_atoms_Å": {"O": [2.31, 2.31, 2.49, 2.49, 2.49, 2.5]}, "guest_off_its_site_Å": 0.58, "largest_move_of_a_host_atom_Å": 0.83, "the_cell's_moment_μB": 0, "highest_filled_orbital": {"eV": 0.3, "percent_on_the_guest": 9}, "lowest_empty_orbital": {"eV": 4.2, "percent_on_the_guest": 0}}}}, "DD-RSH-CAM": {"moments_and_shares": "Hirshfeld's and Voronoi's, in our DFT code", "nearest_atoms_of_the_replaced_atom_Å": {"O": [1.94, 1.94, 1.94, 1.94, 1.96, 1.96]}, "by_charge": {"0": {"nearest_atoms_Å": {"O": [2.34, 2.42, 2.51, 2.51, 2.58, 2.82]}, "guest_off_its_site_Å": 0.88, "largest_move_of_a_host_atom_Å": 1.49, "the_cell's_moment_μB": 0, "highest_filled_orbital": {"eV": 0.2, "percent_on_the_guest": 1}, "lowest_empty_orbital": {"eV": 5.21, "percent_on_the_guest": 0}}, "-2": {"nearest_atoms_Å": {"O": [2.29, 2.3, 2.41, 2.41, 2.48, 2.49]}, "guest_off_its_site_Å": 0.35, "largest_move_of_a_host_atom_Å": 0.68, "the_cell's_moment_μB": 0, "highest_filled_orbital": {"eV": 0.38, "percent_on_the_guest": 10}, "lowest_empty_orbital": {"eV": 5.18, "percent_on_the_guest": 0}}}}}, "structure": {"host": {"relaxed_in": "r²SCAN", "relaxed_by": "our DFT code", "origin_choice": 2, "cell": {"a": 3.778, "c": 9.58}, "sites": [["Ti", "4a", 0, 0.75, 0.125], ["O", "8e", 0, 0.25, 0.0823]], "starting_structure": "a measured one from the Crystallography Open Database"}, "defect_in_r²SCAN": {"supercell_vectors_Å": [[0.0, 0.0, 9.58], [-7.555, 7.555, 0.0], [-9.444, -1.889, 4.79]], "the_16_nearest_atoms_from_the_guest_by_charge_Å": {"0": [["O", -1.45, 1.79, -0.6], ["O", -0.9, -2.26, -0.5], ["O", -1.03, -0.27, -2.32], ["O", -0.89, -0.43, 2.37], ["O", 2.11, -0.59, 1.36], ["O", -2.82, -0.33, 0.5], ["O", 2.65, 1.42, -0.44], ["Ti", 0.85, -0.37, 2.96], ["Ti", -1.15, 1.64, -2.49], ["Ti", 3.2, -0.38, -0.26], ["O", 0.86, 1.57, -2.74], ["Ti", -0.99, -2.1, -2.36], ["O", 0.83, 3.24, 0.41], ["O", 0.83, 1.53, 2.92], ["O", 2.71, -2.2, -0.49], ["Ti", -2.75, -0.33, 2.34]], "-2": [["O", 1.86, -1.14, 0.79], ["O", -1.17, 1.86, -0.84], ["O", -2.4, -0.54, 0.58], ["O", -0.57, -0.38, -2.44], ["O", -0.48, -2.42, -0.59], ["O", -0.37, -0.63, 2.43], ["Ti", 1.58, -0.61, 2.62], ["Ti", -0.56, 1.58, -2.65], ["Ti", -2.2, -0.54, 2.43], ["Ti", -0.5, -2.2, -2.44], ["O", 1.31, 3.08, 0.37], ["O", 3.13, 1.28, -0.4], ["O", 1.39, 1.32, 2.82], ["O", 1.35, 1.35, -2.83], ["Ti", -0.56, 3.39, -0.08], ["Ti", 3.41, -0.59, 0.04]]}}}, "notes": {"on all the methods": ["Charges from 0 to −2 were calculated, in a supercell of 72 atoms whose images lie 9.6 Å apart. There, at one mean-value k-point, away from Γ, VASP relaxed 52 defect structures with PBEsol, and then, with r²SCAN, the best at each charge that the defect held. A relaxation stops, often at its first step in the second functional, once it is predicted to gain under 4 meV more in the first or 8 meV in the second (16 after its first step), and that gain is counted. One that runs out of steps may have up to 50 meV left. The size correction (after Kumagai and Oba) uses a static permittivity of 27 to 58 by axis. Of the structures in PBEsol, 36 began from random distortions, at charges of 0, −1 and −2. Where PBEsol left other forms near the best there, the lowest few were relaxed in r²SCAN too. Last, two in PBEsol began from the best structure of a nearby charge. That stage, with its finds carried to nearby charges, lowered the first supercell's own state by 1.30 eV at 0 and 0.24 eV at −1. Since the first supercell's size can decide between close structures, one more of them, at a charge of −2, was relaxed in r²SCAN in a larger one too. No clearly lower state came of that.", "At a charge of 0 at least one starting structure didn't settle, or moved atoms too far out for this cell, and is left out. No run was made at a positive charge, since the search stops where PBEsol shows no level of the defect's own for more holes, so such a state isn't ruled out.", "This Ba has no valence electron left to give once the defect's charge is −2, so at 0 the further holes are on the host's atoms.", "Only the nearest neighbours are listed, so longer bonds may be left out.", "Every value leaves out spin–orbit coupling, which in r²SCAN hardly changes the host's gap.", "The host was relaxed with its symmetry kept. On a coarser k-mesh that both codes took, VASP's gap with the supercell's PAW files differs from our DFT code's in HSE06 by −0.082 eV (−2.3%), and in DD-RSH-CAM by −0.095 eV (−2.1%). The conduction-band bottom is set by our DFT code's gap, so depths below it from VASP's cells would change by as much against VASP's own.", "DD-RSH-CAM's share of exact exchange comes from the electronic permittivity in r²SCAN, and wasn't made self-consistent. Fitted to the screening in the random-phase approximation on r²SCAN's bands, its inverse range is 1.39 Å⁻¹.", "The search can still miss a lower structure. In 91 settled defects of a random sample, twelve further random starting structures at each charge that they held lowered the least energy at some Fermi level by over 0.1 eV in 11, in r²SCAN's first supercell. The median of those falls was 0.4 eV (17% of the gap), and the largest 1.9 eV. Counting unstable charges too, 27 of 424 states fell by over 0.1 eV. This record's values include no such further random structures.", "At a charge of −1, the stage with random starts replaced the search's earlier state, for a gain of under 0.5 eV. That earlier state didn't go on to any larger supercell or hybrid, where it could be the lower. ", "To scale any error here, 0.1 eV is 2.8% of this crystal's gap in HSE06. The tests and other runs of ours that the methods' notes cite mostly used earlier builds of the programs."], "on r²SCAN": ["Aligned by the mean electrostatic potential, HSE06's valence-band top lies 0.63 eV below r²SCAN's, and its conduction-band bottom 0.49 eV above r²SCAN's, whose gap is 2.51 eV with the supercell's settings. Unless it is said below, a deep level stays put while those edges move, so its depth changes by that edge's shift.", "With r²SCAN, VASP also relaxed the states that are stable or nearly so in a larger supercell, of 144 atoms whose images lie 12.2 Å apart, and corrected them likewise. That changed their energies by +0.07 eV at 0, +0.11 eV at −1 and +0.10 eV at −2. The results include those changes, while the structures and the relaxation that follows a capture are the first cell's. Any other charge takes the change of the nearest one that was repeated. Counting from the valence-band top, the first cell alone gave (0/−2) at 1.92 eV.", "The level (0/−2) takes more than one electron at once (negative U), and there the charge −1 lies 0.38 eV higher.", "At a charge of −2, it has 6 O at 2.32 to 2.54 Å, where Ti had 6 O at 1.93 to 1.99 Å, and lies 0.7 Å off the site, and 2 O atoms have moved 0.9 Å away from the defect's site. At a charge of 0, it has 6 O at 2.38 to 2.88 Å, where Ti had 6 O at 1.93 to 1.99 Å, and lies 1.0 Å off the site, and one O atom has moved 1.6 Å away from the defect's site, and two O have formed a bond of 1.46 Å.", "At a charge of −1 the defect can capture an electron from the conduction-band bottom, which frees 2.09 eV. The atoms then move, by 6.4 amu^½ Å in mass-weighted distance, and give 1.47 eV to phonons, so the emission peaks at 0.61 eV. Of that relaxation, 0.30 eV is the correction for the cell's size, mostly for the ions' polarisation beyond it. The motion and its forces are only those within the cell. By the forces that set off that motion, the phonons' mean energy is 66 meV. That makes the band 0.74 eV wide at half its height in the cold, and 0.79 eV at 300 K. The two states' parabolas cross 0.06 eV up, which is the classical barrier to capture without light. Any error in HSE06's gap passes into these energies. This capture is at the level (−1/−2), 1.54 eV above the valence-band top and 2.09 eV below the conduction-band bottom. That isn't among the levels above, since the state at a charge of −1 misses being stable by 0.38 eV where it comes nearest. In that state, with one unpaired electron and 81% of the atoms' spin on two O, it has 6 O at 2.36 to 2.64 Å, where Ti had 6 O at 1.93 to 1.99 Å, and lies 0.8 Å off the site, and one O atom has moved 1.2 Å away from the defect's site. Stiff modes rule the phonons' mean energy, and far softer ones the atoms' motion, so that Huang–Rhys factor can't be trusted. By these energies so much of what the capture frees goes to phonons that it would hardly give light, so its peak and width are only for information. In our tests of an earlier version of this method in GaN, emission peaks were 0.15 to 0.9 eV too low, or 4 to 26% of its gap.", "O₂ is taken as no richer than at 1000 K and 1 bar, and all else is at 0 K.", "The supercell's shape and volume were held, and the strain around this Ba reaches its images, so the formation energies may be too high or too low.", "In such a compound of Ti, HSE06's gap may be too wide as well as too narrow, and the levels' depths err with it. The edges' error also passes into the formation energies of charged states, and of those with a shallow or localised carrier.", "The chemical potentials rest on energies at 0 K in r²SCAN, by our DFT code, of the elements, the host and any competing phases, each relaxed within its symmetry and searched for lower magnetic states in small cells. Those phases were picked from lists of known and predicted crystals by earlier calculations and learned potentials' estimates, so one may have been missed. Unmeasured cells that seem to be only the host with a little of the guest weren't counted.", "The potentials depend on a compound of which our lists have no measured structure. If it isn't really so stable, the defect would usually cost less.", "Between the charges 0 and −2 this Ba's Bader charge changes by only 0.04 e, so the carriers that make that difference probably lie mostly on the host's atoms."], "on HSE06": ["Our DFT code then relaxed the perfect cell and five of the defect's structures in HSE06, on the same lattice. The perfect cell's atoms moved by up to 0.01 Å, which gained 0.06 eV, and the defect's structures were given the same moves beforehand. The valence-band top and the gap of 3.67 eV are HSE06's by our DFT code for the crystal's own cell, whose atoms were relaxed likewise, but on a k-mesh and with its symmetry kept. That widened the gap by 0.04 eV.", "At each structure's end our DFT code searched for a lower electronic state, with the net spin free. The atoms were held in that search, so it can miss a state that is lower only once they have moved. For the states that count it found none more than 0.03 eV lower.", "At a charge of −2 the defect was also relaxed from the structure and spin that it has in DD-RSH-CAM, which gave no clearly lower state that it holds tightly.", "With r²SCAN, VASP also relaxed the states that are stable or nearly so in a larger supercell, of 144 atoms whose images lie 12.2 Å apart, and corrected them likewise. That changed their energies by +0.07 eV at 0, +0.11 eV at −1 and +0.10 eV at −2. HSE06 wasn't run in that cell, and its energies at those charges are given the same changes. Any other charge takes the change of the nearest one that was repeated.", "As the Fermi level rises through the gap, the defect's charge goes from 0 to −2. (0/−2) lies 2.13 eV above the valence-band top and 1.55 eV below the conduction-band bottom. It takes more than one electron at once (negative U), and there the charge −1 lies 0.47 eV higher. No positive state was found to be stable in the gap.", "Counting from the valence-band top, the study from r²SCAN's energies, in HSE06's gap of 3.63 eV on r²SCAN's structure, has (0/−2) at 1.93 eV.", "At a charge of −2, it has 6 O at 2.31 to 2.50 Å, where Ti had 6 O at 1.94 to 1.97 Å, and lies 0.6 Å off the site, and 2 O atoms have moved 0.8 Å away from the defect's site.", "The defect's own relaxation in HSE06 gained 0.11 eV at 0, 0.26 eV at −1 and 0.13 eV at −2.", "The following capture's numbers are only for information, and aren't settled, since one of its two states isn't counted as stable. At a charge of −1 the defect can capture an electron from the conduction-band bottom, which frees 2.02 eV. The atoms then move, by 6.5 amu^½ Å in mass-weighted distance, and give 1.57 eV to phonons, so the emission peaks at 0.45 eV. Of that relaxation, 0.24 eV is the correction for the cell's size, mostly for the ions' polarisation beyond it. The motion and its forces are only those within the cell. By the forces that set off that motion, the phonons' mean energy is 68 meV, and so the Huang–Rhys factor is 23. That makes the band 0.77 eV wide at half its height in the cold, and 0.83 eV at 300 K. The two states' parabolas cross 0.03 eV up, which is the classical barrier to capture without light. Any error in HSE06's gap passes into these energies. This capture is at the level (−1/−2), 1.66 eV above the valence-band top and 2.02 eV below the conduction-band bottom. That isn't among the levels above, since the state at a charge of −1 misses being stable by 0.47 eV where it comes nearest. In that state, with one unpaired electron and 67% of the atoms' spin on one O, it has 6 O at 2.34 to 2.61 Å, where Ti had 6 O at 1.94 to 1.97 Å, and lies 0.7 Å off the site, and 2 O atoms have moved 0.9 to 1.1 Å away from the defect's site.", "In such a compound of Ti, HSE06's gap may be too wide as well as too narrow, and the levels' depths err with it."], "on DD-RSH-CAM": ["Our DFT code then relaxed the perfect cell and five of the defect's structures in DD-RSH-CAM, on the same lattice. The perfect cell's atoms moved by up to 0.02 Å, which gained 0.19 eV, and the defect's structures were given the same moves beforehand. The valence-band top and the gap of 4.66 eV are DD-RSH-CAM's by our DFT code for the crystal's own cell, whose atoms were relaxed likewise, but on a k-mesh and with its symmetry kept. That widened the gap by 0.09 eV. DD-RSH-CAM's share of exact exchange falls from 100% at short range to 17% at long range, which is the inverse of the crystal's electronic permittivity, and is half way between at 0.3 Å. Where a band edge is made of d levels whose shell isn't full, DD-RSH-CAM's gap can be far too wide: by 1 to 3 eV in the monoxides from MnO to NiO (Liu et al., 2020, J. Phys.: Condens. Matter 32, 015502). In our tests it is 0.7 eV too wide in TiO₂, whose shell is empty, and in LiCoO₂, whose cobalt has no moment, it is 6.5 eV where HSE06 gives 4.2.", "At each structure's end our DFT code searched for a lower electronic state, with the net spin free. The atoms were held in that search, so it can miss a state that is lower only once they have moved. For the states that count it found none more than 0.03 eV lower.", "At a charge of −2 the defect was also relaxed from the structure and spin that it has in HSE06, which gave no clearly lower state that it holds tightly.", "With r²SCAN, VASP also relaxed the states that are stable or nearly so in a larger supercell, of 144 atoms whose images lie 12.2 Å apart, and corrected them likewise. That changed their energies by +0.07 eV at 0, +0.11 eV at −1 and +0.10 eV at −2. DD-RSH-CAM wasn't run in that cell, and its energies at those charges are given the same changes. Any other charge takes the change of the nearest one that was repeated.", "As the Fermi level rises through the gap, the defect's charge goes from 0 to −2. (0/−2) lies 2.69 eV above the valence-band top and 1.97 eV below the conduction-band bottom. It takes more than one electron at once (negative U), and there the charge −1 lies 0.24 eV higher. No positive state was found to be stable in the gap.", "Counting from the valence-band top, the study from r²SCAN's energies, in HSE06's gap of 3.6 eV, has (0/−2) at 1.93 eV. That puts (0/−2) 1.70 eV below HSE06's conduction-band bottom.", "At a charge of −2, it has 6 O at 2.29 to 2.49 Å, where Ti had 6 O at 1.94 to 1.96 Å, and lies 0.4 Å off the site. At a charge of 0, it has 6 O at 2.34 to 2.82 Å, where Ti had 6 O at 1.94 to 1.96 Å, and lies 0.9 Å off the site, and one O atom has moved 1.5 Å away from the defect's site, and two O have formed a bond of 1.41 Å.", "The defect's own relaxation in DD-RSH-CAM gained 0.28 eV at 0, 0.33 eV at −1 and 0.39 eV at −2.", "The following capture's numbers are only for information, and aren't settled, since one of its two states isn't counted as stable. At a charge of −2 the defect can capture a hole from the valence-band top, which frees 2.45 eV. The atoms then move, by 6.4 amu^½ Å in mass-weighted distance, and give 1.77 eV to phonons, so the emission peaks at 0.68 eV. Of that relaxation, 0.23 eV is the correction for the cell's size, mostly for the ions' polarisation beyond it. The motion and its forces are only those within the cell. By the forces that set off that motion, the phonons' mean energy is 41 meV, and so the Huang–Rhys factor is 43. That makes the band 0.64 eV wide at half its height in the cold, and 0.78 eV at 300 K. The two states' parabolas cross 0.07 eV up, which is the classical barrier to capture without light. Any error in DD-RSH-CAM's gap passes into these energies. This capture is at the level (−1/−2), 2.45 eV above the valence-band top and 2.21 eV below the conduction-band bottom. That isn't among the levels above, since the state at a charge of −1 misses being stable by 0.24 eV where it comes nearest. In that state, with one unpaired electron and 73% of the atoms' spin on one O, it has 6 O at 2.34 to 2.59 Å, where Ti had 6 O at 1.94 to 1.96 Å, and lies 0.6 Å off the site, and 2 O atoms have moved 0.9 to 1.1 Å away from the defect's site."]}, "run_times": ["HSE06 single point, with a search for lower states, in our DFT code, 2 runs (72 atoms): 184 to 349 s each on 8 vCPUs (AMD EPYC, Intel Xeon).", "HSE06 relaxation, with a search for lower states, in our DFT code, 7 runs (72 atoms): 170 to 1,606 s each on 8 vCPUs (AMD EPYC, Intel Xeon).", "HSE06 band edges of the host in our DFT code (6 atoms): 8 s on 16 vCPUs (AMD EPYC).", "HSE06 relaxation of the host's own cell in our DFT code (6 atoms): 70 s on 8 vCPUs (Intel Xeon).", "HSE06 band edges of the host in our DFT code (6 atoms): 18 s on 8 vCPUs (AMD EPYC).", "DD-RSH-CAM single point, with a search for lower states, in our DFT code, 2 runs (72 atoms): 396 to 650 s each on 8 vCPUs (AMD EPYC).", "DD-RSH-CAM relaxation, with a search for lower states, in our DFT code, 7 runs (72 atoms): 197 to 2,499 s each on 8 vCPUs (AMD EPYC, Intel Xeon).", "DD-RSH-CAM band edges of the host in our DFT code (6 atoms): 13 s on 16 vCPUs (AMD EPYC).", "DD-RSH-CAM relaxation of the host's own cell in our DFT code (6 atoms): 35 s on 8 vCPUs (AMD EPYC).", "DD-RSH-CAM band edges of the host in our DFT code (6 atoms): 32 s on 8 vCPUs (AMD EPYC).", "HSE06 single point of a reference in our DFT code, 2 runs (1 to 2 atoms): 19 to 37 s each on 8 vCPUs (AMD EPYC).", "r²SCAN single point, with a search for lower states, in our DFT code, 3 runs (72 atoms): 30 to 41 s each on 8 vCPUs (AMD EPYC).", "r²SCAN single point of a reference in our DFT code, 2 runs (1 to 2 atoms): 2 to 6 s each on 8 vCPUs (AMD EPYC)."]}